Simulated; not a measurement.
{"formula": "Ti4CoPd3", "space_group": "P4/mmm", "property": "magnetocrystalline anisotropy and orbital moments", "method": {"name": "r²SCAN with spin–orbit coupling, in the projected form, by second variation, summed by tetrahedra", "program": "dft", "known_error": "On 20 ferromagnetic metals in our tests, given their measured structures and orders, it had the measured easy direction for 16 and the anisotropy constant within a factor of two for 10, but another order can reverse its sign. r²SCAN has no unique form for spins that can tilt. On 60 random magnets with small cells, in the DFT code but with smearing, older PAW data and coarser k-meshes, the spin–orbit part in its multicollinear form, which we trust less, differed from the projected form's by a median of 21%, and had the other sign for 6. In the projected form, second variation came within 10% of self-consistent runs for 56 of the 58 of those that had both."}, "notes": ["The anisotropy is for 0 K, and includes the dipolar energy. We haven't tested the orbital moments against measurements.", "The remaining notes are on the crystal's structure and ground state.", "r²SCAN puts the magnetic metals Cr, Fe and Co too low in energy beside many of their compounds, so one that has been made can seem unstable, most of all where that element is among its competing phases.", "r²SCAN can give a metal moments that are too large, or that the real one lacks, and can choose the wrong order."], "caution": "The crystal's structure or ground state is in some doubt; see the notes after the results.", "structure": {"cell": {"a": 2.874, "c": 14.455}, "sites": [["Ti", "2g", 0, 0, 0.1074], ["Ti", "2g", 0, 0, 0.3693], ["Co", "1c", 0.5, 0.5, 0], ["Pd", "1d", 0.5, 0.5, 0.5], ["Pd", "2h", 0.5, 0.5, 0.236]], "relaxed_in": "r²SCAN", "starting_structure": "a calculated one from the Alexandria database"}, "values": {"anisotropy_constant_MJ_per_m3": 0.07, "anisotropy_energy_meV_per_magnetic_atom": 0.017, "easy_axis": "c", "direction_is_clear_of_the_k_point_error": true, "spin_magnetisation_T": 0.09, "orbital_moments_μB": {"spins along c": {"Ti1": -0.002, "Ti2": -0.009, "Co": 0.043, "Pd2": 0.001}, "spins along a": {"Ti1": -0.001, "Ti2": -0.001, "Co": 0.04, "Pd2": 0.004}}}, "ground_state": {"method": "r²SCAN", "program": "dft", "energy_above_hull_meV_per_atom": 31, "magnetic_order": "ferrimagnetic", "kind_of_order_is_decided_in_this_method": false}, "notes_on_the_results": {"notes": ["In the calculated order, spins are parallel out to 2.87 Å, and opposed in all of the Ti2–Ti2 pairs at 3.78 Å and in none of the Co–Co pairs at 4.06 Å. That leaves out the Ti atoms with smaller moments. An element's sites are numbered as they come in the structure. The real crystal's pattern can be another.", "Spin–orbit coupling is added to the collinear state by second variation. In r²SCAN the spin moments within atomic spheres are Ti1 0.14 and −0.33; Ti2 ±0.66; Co 1.32; Pd2 −0.03 μB. The magnetic atoms are taken to be those of Ti2 and Co.", "The easy axis is c. Spins at right angles to it, along a, cost 0.0174 meV per magnetic atom more, so K = 0.070 MJ/m³, to within about 0.031 from the k-points and how they are summed.", "In meV per magnetic atom, the energy along a less that along c is made of +0.0313 from spin–orbit coupling in second variation with smearing, −0.0005 from removing the smearing and −0.0135 from the dipolar fields between the atoms (without a sample's shape). Half the change in each element's spin–orbit energy is Ti +0.0012, Co −0.0022, Pd +0.0306. That splits what two elements cause together equally between them, and would add up to the first part if second order were exact.", "Orbital moments are means over a site's atoms, projected on orthogonalised (Löwdin) atomic orbitals, in second variation, and positive where parallel to the atom's spin.", "The anisotropy field 2|K|/M would be 2.04 T and the hardness 3.45, but no field, magnetic hardness or energy product is given as a value where μ₀M is under 0.2 T.", "The dipolar part is summed over the spin density of the run without spin–orbit coupling. It leaves out each atom's field on itself, taking an atom to be all the points that lie nearest to it. With touching spheres as the atoms, it would be −0.0139 meV per magnetic atom, in place of −0.0135.", "In its projected form, r²SCAN sees the spin density only along the direction that is being tested, so a tilt of the spins away from that direction has no exchange field.", "The finest k-mesh has 4,056 points. The directions' energies are summed on it by tetrahedra, which have no smearing but converge more slowly with the k-mesh. The density, the spin and orbital moments and the elements' shares have a Gaussian smearing of 0.1 eV. The PAW data and the cutoff, of 561 eV, are the defaults of the DFT code.", "The remaining notes are on the crystal's structure and ground state.", "The magnetic order is undecided, since the lowest states are too close to rank with confidence.", "In its magnetic order, a distortion shifts atoms by up to 0.01 Å, which is averaged out in the structure that is given."]}, "run_times": {"this_property": ["r²SCAN single point (8 atoms, 507 k-points, spin-polarised): 2.6 min on 4 vCPUs (Intel Xeon).", "NumPy and SciPy, dipolar sum over the spin density: 9 s on 4 vCPUs (Intel Xeon).", "r²SCAN single point with force-theorem magnetic anisotropy, continued from the converged state (8 atoms, 507 k-points, 4,056-point k-mesh for the non-self-consistent bands, spin-polarised): 14 min on 4 vCPUs (Intel Xeon).", "Together these used 66 vCPU-minutes."]}}